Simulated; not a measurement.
{"material": "amorphous Ge₂₁Se₄₆S₃₃", "family": "selector and phase-change alloys", "design": {"base": "Se", "second": "Ge", "second_percent": 21, "third": "S", "third_percent": 33, "fourth": null, "fourth_percent": 0}, "nominal_atomic_percent": {"Ge": 21.0, "S": 33.0, "Se": 46.0}, "method": "A learned potential (a NEP) cooled 6 melts of about 100 atoms (starting temperature 1200 K) at 0.7 K/ps, under 0.3 GPa, and another, PET-MAD, annealed them. r²SCAN+rVV10 then relaxed each glass's atoms and volume at 0 K. The melts were cooled under a load, which was chosen to bring six trial glasses near their measured densities. So fast a quench leaves more disorder than a real glass has, and the composition may really crystallise or unmix. VASP then calculated the cells in r²SCAN+rVV10 at one k-point, without spin. A cell counts as relaxed if no force is over 0.15 eV/Å. A learned potential proposes how the ions follow a strain or a field, and directions in which it slides are pinned. That can leave one cell's modulus a fifth too high. The moduli are Voigt's averages, an upper bound. Neighbours are counted within 0.4 Å of the sum of their covalent radii but not across four-membered rings, and their means are over the atoms. The mean bond length averages each kind of bond's median. The formation energy is from the elements' crystals and molecules, whose runs had their own cutoff and k-meshes, with no correction. The electrons' responses are plain r²SCAN's. The spectrum is of independent electrons on a finer mesh, with the empty bands raised by HSE06's shift. Tauc's line is fitted where α is 100,000 to 400,000 per cm. The index is at 1550 nm, from that spectrum alone. The index leaves out the defects' absorption, below the Tauc gap or under 0.25 eV in r²SCAN. A nearly gapless cell's index can be a fifth from the others'.", "check_against_measurements": {"summary": "Against measurements on chalcogenide films and glasses, this method's mean error, and its root-mean-square error in a change, were: density 3% low and 4% (32 cases, and 1 with no value); Young's modulus 14% low and 20% (32 cases); index 7% high and 11% (18 cases); dielectric constant κ 4% high and 24% (8 cases, and 2 with no value); Tauc gap 22% low and 29% (27 cases). Over amorphous materials of all sorts, they were 1% high and 2% for 50 bond lengths, and 1% high and 13% for 53 coordination numbers. Between like materials the Tauc gap did no better than predicting no change. There were too few cases to judge dielectric constant κ. No formation energy or thermal conductivity was compared.", "properties": {"density": {"bar": "met", "least_change_taken_as_resolved": "10%"}, "Young's modulus": {"bar": "missed, with an error in a change of 20%, against a bar of 13% and 44% for predicting no change", "least_change_taken_as_resolved": "22%"}, "refractive index": {"bar": "missed, with an error in a change of 11%, against a bar of 3.5% and 22% for predicting no change", "least_change_taken_as_resolved": "13%"}, "mean bond length": {"bar": "missed, with an error in a change of 2.7% among films, against a bar of 2% and 22% for predicting no change", "least_change_taken_as_resolved": "4%"}, "mean coordination number": {"bar": "missed, with an error in a change of 13% (15% among films), against a bar of 10% and 69% for predicting no change", "least_change_taken_as_resolved": "17%"}}, "failed": {"Tauc gap, between like materials": "an error in a change of 29%, against a bar of 9% and 24% for predicting no change"}}, "remarks": ["Tauc's line is fitted to the cells' mean r²SCAN spectrum of independent electrons, raised by that much, where α is 100,000 to 400,000 cm⁻¹."], "density_g_per_cm3": {"mean": 3.436, "standard_error": 0.02, "cells": 6}, "youngs_modulus_gpa": {"mean": 11.334, "standard_error": 0.391, "cells": 6}, "refractive_index": {"mean": 2.263, "standard_error": 0.025, "cells": 4}, "static_dielectric_constant": {"mean": 6.497, "standard_error": 0.239, "cells": 4}, "tauc_gap_ev": {"mean": 1.971, "standard_error": 0.031, "cells": 4}, "mean_coordination": {"mean": 2.42, "standard_error": 0.0, "cells": 6}, "mean_bond_length_angstrom": {"mean": 2.295, "standard_error": 0.001, "cells": 6}, "formation_energy_ev_per_atom": {"mean": -0.122, "standard_error": 0.004, "cells": 6}, "reuss_lower_bound_on_youngs_modulus_gpa": 9.638, "neighbours": {"Ge": {"S": {"number": 1.929, "median_distance_angstrom": 2.241}, "Se": {"number": 2.071, "median_distance_angstrom": 2.379}}, "S": {"Ge": {"number": 1.227, "median_distance_angstrom": 2.241}, "S": {"number": 0.222, "median_distance_angstrom": 2.042}, "Se": {"number": 0.545, "median_distance_angstrom": 2.212}}, "Se": {"Ge": {"number": 0.946, "median_distance_angstrom": 2.379}, "S": {"number": 0.391, "median_distance_angstrom": 2.212}, "Se": {"number": 0.667, "median_distance_angstrom": 2.357}}}, "spectrum": {"note": "Near and below the gap it includes the defect states that so fast a quench leaves.", "photon_energy_ev": [1.0, 1.5, 2.0, 2.5, 3.0, 3.5, 4.0, 4.5, 5.0], "epsilon_2": [0.0, 0.0, 0.049, 0.805, 2.364, 3.946, 4.871, 4.923, 4.773]}, "notes_on_the_results": {"remarks": ["HSE06's highest filled and lowest empty levels at Γ, which may be a defect's, lie 1.94, 2.32, 2.13, 2.12 eV apart in the cells. It puts the six levels on each side of the gap 0.68 eV further apart, on average, than r²SCAN does.", "The cells' own indices are 2.327, 2.262, 2.257, 2.204, and those cells' mean density is 3.422 g/cm³."]}, "run_times": ["melt and quench on a learned NEP in LAMMPS, and an anneal on PET-MAD-S 1.6, 6 runs (100 atoms): 739 to 823 s each on 4 vCPUs (Intel Xeon).", "r²SCAN+rVV10 relaxation in VASP, 6 runs (100 atoms): 547 to 1,939 s each on 16 vCPUs (AMD EPYC).", "r²SCAN response to a field in VASP, 4 runs (100 atoms): 1,696 to 2,679 s each on 16 vCPUs (AMD EPYC).", "r²SCAN+rVV10 force constants in VASP, 4 runs (100 atoms): 680 to 751 s each on 16 vCPUs (AMD EPYC).", "r²SCAN+rVV10 elastic constants in VASP, 6 runs (100 atoms): 1,121 to 1,909 s each on 16 vCPUs (AMD EPYC, Intel Xeon).", "HSE06 levels in VASP, 4 runs (100 atoms): 181 to 259 s each on 16 vCPUs (AMD EPYC, Intel Xeon).", "r²SCAN optical spectrum in VASP, 4 runs (100 atoms): 698 to 870 s each on 16 vCPUs (AMD EPYC)."]}